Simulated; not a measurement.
{"formula": "RbKS2", "space_group": "P-62m", "property": "orbital make-up of the electronic states", "method": {"name": "r²SCAN+rVV10, with Löwdin's projections of the states", "program": "our DFT code", "known_error": "In our tests on 61 crystals, our DFT code and VASP agreed within 0.05 eV on a centre and 1 point on a share nine times in ten, but another choice of orbitals often changes a share by 10 to 60% of itself, and typically moves a centre by 0.1 eV, or by 0.3 for an early metal's d and 0.7 for a metal's p."}, "notes": ["Our DFT code projects the states on free atoms' orbitals, made orthogonal by Löwdin's method, and our own script averages over energy, so counts and shares are approximate.", "A shell's centre is the mean energy of the middle 80% of its filled states, over all its element's atoms, and its marks are the means around their 10% and 90% points. Its count includes its share of the bonds, so a formally empty shell has one too.", "Energies are from the valence-band top, and states are counted down to −17 eV. A shell may have gaps between its marks, so its centre is a mean and needn't be a level. Weight in a distant band can pull a mark far out, and the centre too.", "The shares of the highest filled and the lowest empty state are means over any states that are degenerate with them. Those within 0.3 eV can differ, since a flatter band nearby can outweigh that state.", "The rest of the states lies in shells that aren't named, such as most elements' outer s, or in no orbital, as between the atoms. At the lowest empty state it is so large that the named shells are a poor description. Most metals' empty p shells aren't projected on, so their neighbours' counts and shares take in part of that weight.", "These states are calculated without spin–orbit coupling, which would split Rb 4p.", "The remaining notes are on the crystal's structure and ground state.", "The gap in r²SCAN+rVV10 is typically 20 to 30% too narrow, by our tests."], "values": {"filled_shells": {"Rb 4p": {"electrons_per_atom": 6.0, "centre_eV": -10.76, "lower_mark_eV": -11.0, "upper_mark_eV": -10.4}, "K 3p": {"electrons_per_atom": 6.0, "centre_eV": -13.47, "lower_mark_eV": -13.7, "upper_mark_eV": -13.2}, "S 3p": {"electrons_per_atom": 4.8, "centre_eV": -2.03, "lower_mark_eV": -5.0, "upper_mark_eV": -0.2}}, "shares_within_0.3_eV_of_the_valence_band_top_percent": {"S 3p": 95, "the rest": 5}, "shares_within_0.3_eV_of_the_conduction_band_bottom_percent": {"S 3p": 61, "the rest": 39}, "shares_of_the_highest_filled_state_percent": {"S 3p": 98, "the rest": 2}, "shares_of_the_lowest_empty_state_percent": {"S 3p": 51, "the rest": 49}}, "structure": {"cell": {"a": 8.584, "c": 5.993}, "sites": [["Rb", "3f", 0.363, 0, 0], ["K", "3g", 0.6941, 0, 0.5], ["S", "2e", 0, 0, 0.1778], ["S", "4h", "1/3", "2/3", 0.3225]], "relaxed_in": "r²SCAN+rVV10", "starting_structure": "a calculated one from the Open Quantum Materials Database"}, "ground_state": {"method": "r²SCAN+rVV10", "program": "our DFT code", "energy_above_hull_meV_per_atom": 0, "magnetic_order": "none"}, "notes_on_the_results": {"notes": ["The highest energy at which Rb 4p holds most of the states is −10.56 eV, and the next band begins 0.40 eV above that. The highest energy at which K 3p holds most of the states is −13.06 eV, and the next band begins 1.75 eV above that."]}, "run_times": {"this_property": ["Our DFT code, r²SCAN+rVV10 single point with density of states (12 atoms, 80 k-points, 640-point k-mesh for the density of states): 71 s on 16 vCPUs (Intel Xeon)."]}}